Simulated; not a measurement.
{"material": "amorphous Nb₆₄Ti₃₆ oxide", "family": "optical oxide films and glasses", "design": {"base": "Ti", "second": "Nb", "second_percent": 64, "third": null, "third_percent": 0, "fourth": null, "fourth_percent": 0}, "nominal_atomic_percent": {"Nb": 19.28, "O": 69.88, "Ti": 10.84}, "method": "One cell of this glass, which learned potentials quenched from the melt and DFT then relaxed. One cell's values scatter about the glass's. Springs kept the hot anions from pairing. So fast a quench leaves more disorder than a real glass has, and the composition may really crystallise or unmix. VASP then calculated the cells in r²SCAN+rVV10 at one k-point, without spin. A cell counts as relaxed if no force is over 0.15 eV/Å. A learned potential proposes how the ions follow a strain or a field, and directions in which it slides are pinned. That can leave one cell's modulus a fifth too high. The moduli are Voigt's averages, an upper bound. Neighbours are counted within 1.32 times the cation's usual distance to its three nearest anions, and their means are over the cations. The mean bond length averages each kind of bond's median. The formation energy is from the elements' crystals and molecules, whose runs had their own cutoff and k-meshes, with no correction. The electrons' responses are plain r²SCAN's. The spectrum is of independent electrons on a finer mesh, with the empty bands raised by HSE06's shift. Tauc's line is fitted where α is 30,000 to 200,000 per cm, and no gap is given where it ends well below the cells' lowest transitions. The index is at 633 nm, from ε∞ in a finite field, with that spectrum's dispersion.", "check_against_measurements": {"summary": "Against measurements on dense films and bulk glasses of oxides and oxynitrides, this method's mean error, and its root-mean-square error in a change, were: density 1% low and 5% (45 cases); Young's modulus 18% low and 21% (29 cases); index 1% high and 3% (34 cases); dielectric constant κ 3% low and 37% (76 cases); Tauc gap 13% low and 23% (31 cases, and 1 with no value). Over amorphous materials of all sorts, they were 1% high and 2% for 50 bond lengths, and 1% high and 13% for 53 coordination numbers. No formation energy or thermal conductivity was compared.", "properties": {"density": {"bar": "met", "least_change_taken_as_resolved": "12%"}, "Young's modulus": {"bar": "missed, with an error in a change of 21% (23% among films), against a bar of 11% and 64% for predicting no change", "least_change_taken_as_resolved": "26%"}, "refractive index": {"bar": "missed, with an error in a change of 4.1% among films, against a bar of 3.5% and 19% for predicting no change", "least_change_taken_as_resolved": "7%"}, "dielectric constant κ": {"bar": "missed, with an error in a change of 37% (45% among films), against a bar of 15% and 90% for predicting no change", "least_change_taken_as_resolved": "57%"}, "Tauc gap": {"bar": "missed, with an error in a change of 23%, against a bar of 9% and 39% for predicting no change", "least_change_taken_as_resolved": "26%"}, "mean bond length": {"bar": "missed, with an error in a change of 2.7% among films, against a bar of 2% and 22% for predicting no change", "least_change_taken_as_resolved": "4%"}, "mean coordination number": {"bar": "missed, with an error in a change of 13% (15% among films), against a bar of 10% and 69% for predicting no change", "least_change_taken_as_resolved": "17%"}}}, "atoms_in_the_cell": {"Nb": 20, "O": 72, "Ti": 11}, "density_g_per_cm3": 4.105, "youngs_modulus_gpa": 84.898, "mean_coordination": 5.71, "mean_bond_length_angstrom": 1.962, "formation_energy_ev_per_atom": -2.972, "static_dielectric_constant": 21.521, "refractive_index": 2.197, "tauc_gap_ev": 4.066, "bulk_modulus_gpa": 61.942, "shear_modulus_gpa": 33.383, "electronic_dielectric_constant": 4.568, "hse06_gap_between_levels_at_gamma_ev": 4.076, "failures": [], "structure_from_the_learned_potential": {"cubic_cell_side_angstrom": 11.294, "positions_angstrom": {"Nb": [[2.461, 0.698, 3.077], [5.503, 8.47, 1.855], [0.667, 8.574, 7.167], [6.705, 4.409, 4.079], [2.31, 6.923, 10.157], [5.912, 1.503, 6.439], [1.597, 8.865, 1.228], [8.112, 7.675, 4.0], [5.428, 6.698, 10.06], [5.172, 0.436, 0.387], [5.777, 10.291, 8.735], [11.28, 2.725, 1.316], [8.81, 5.366, 0.715], [9.98, 4.428, 3.716], [8.059, 5.637, 8.861], [3.584, 3.513, 5.376], [11.232, 7.411, 4.212], [8.938, 9.719, 8.961], [9.364, 2.987, 6.724], [11.165, 11.23, 5.692]], "O": [[0.837, 4.339, 7.794], [6.059, 3.575, 2.463], [5.082, 6.754, 6.378], [8.362, 3.765, 4.792], [8.32, 4.541, 7.365], [7.988, 1.529, 6.481], [1.101, 10.467, 6.947], [7.086, 10.031, 9.922], [0.637, 6.793, 6.117], [6.069, 11.252, 5.427], [11.136, 9.314, 0.955], [5.438, 10.394, 1.694], [4.516, 10.94, 10.133], [9.665, 6.907, 1.022], [3.274, 4.445, 1.696], [8.41, 3.383, 0.355], [9.659, 10.454, 6.86], [8.222, 7.312, 8.384], [4.655, 9.702, 7.091], [10.309, 2.645, 3.269], [10.77, 1.579, 6.334], [0.9, 5.87, 9.79], [3.778, 6.451, 8.877], [0.906, 0.397, 4.14], [2.068, 8.744, 10.623], [2.195, 8.006, 8.092], [6.978, 0.825, 0.23], [6.787, 6.283, 4.48], [10.389, 1.134, 1.221], [7.466, 8.111, 2.249], [9.448, 11.29, 4.498], [5.353, 8.257, 8.881], [9.622, 5.141, 10.025], [10.648, 8.584, 8.388], [2.996, 5.006, 6.38], [6.158, 5.383, 8.9], [7.794, 1.625, 2.643], [10.041, 3.008, 8.428], [3.582, 8.384, 1.74], [1.771, 3.335, 5.094], [4.746, 4.84, 4.398], [10.566, 4.091, 5.686], [7.316, 5.955, 10.968], [7.388, 10.113, 7.548], [7.897, 9.078, 5.131], [3.987, 6.223, 11.201], [0.319, 5.486, 3.883], [5.868, 8.069, 0.101], [1.786, 6.808, 0.859], [1.108, 8.125, 2.987], [2.956, 6.451, 3.729], [5.128, 6.593, 2.478], [11.231, 9.019, 5.33], [1.529, 2.27, 2.175], [6.053, 3.171, 5.471], [9.591, 11.222, 9.406], [8.761, 10.447, 1.885], [2.078, 10.617, 1.877], [4.041, 2.043, 6.506], [5.845, 0.915, 8.198], [3.753, 2.327, 3.661], [8.276, 5.041, 2.628], [9.072, 8.822, 10.689], [0.445, 3.172, 10.777], [9.434, 6.428, 4.662], [10.545, 4.505, 1.631], [3.716, 1.18, 1.48], [3.509, 10.969, 4.298], [9.812, 8.293, 3.179], [5.397, 8.626, 4.033], [5.309, 2.538, 0.412], [3.396, 8.294, 5.541]], "Ti": [[4.488, 9.76, 5.194], [8.173, 10.757, 5.918], [4.573, 6.833, 4.535], [7.151, 2.448, 1.115], [4.082, 7.777, 7.392], [11.198, 4.204, 9.397], [9.273, 0.642, 2.693], [1.119, 4.86, 6.127], [4.253, 3.022, 1.96], [3.292, 6.297, 1.969], [9.357, 8.855, 1.132]]}}, "structure_relaxed_by_dft": {"cubic_cell_side_angstrom": 11.268, "positions_angstrom": {"Nb": [[2.464, 0.715, 3.071], [5.463, 8.471, 1.859], [0.681, 8.55, 7.157], [6.709, 4.402, 4.063], [2.297, 6.912, 10.123], [5.875, 1.482, 6.41], [1.56, 8.88, 1.202], [8.086, 7.674, 3.997], [5.426, 6.679, 10.065], [5.179, 0.445, 0.382], [5.784, 10.249, 8.729], [11.196, 2.679, 1.288], [8.844, 5.351, 0.693], [9.977, 4.425, 3.69], [8.044, 5.635, 8.821], [3.605, 3.513, 5.361], [11.213, 7.406, 4.203], [8.943, 9.691, 8.94], [9.321, 2.988, 6.679], [11.168, 11.212, 5.698]], "O": [[0.839, 4.279, 7.73], [6.047, 3.576, 2.447], [5.08, 6.733, 6.366], [8.342, 3.741, 4.792], [8.301, 4.566, 7.305], [7.96, 1.523, 6.459], [1.117, 10.449, 6.957], [7.085, 9.982, 9.924], [0.64, 6.781, 6.095], [6.061, 11.204, 5.395], [11.074, 9.349, 0.992], [5.437, 10.387, 1.71], [4.518, 10.915, 10.113], [9.671, 6.898, 1.082], [3.256, 4.445, 1.691], [8.48, 3.35, 0.39], [9.655, 10.422, 6.854], [8.165, 7.33, 8.392], [4.68, 9.662, 7.079], [10.266, 2.634, 3.249], [10.741, 1.587, 6.323], [0.921, 5.826, 9.722], [3.792, 6.418, 8.871], [0.913, 0.415, 4.133], [2.029, 8.745, 10.579], [2.207, 7.978, 8.088], [6.995, 0.824, 0.222], [6.783, 6.266, 4.481], [10.31, 1.073, 1.223], [7.433, 8.065, 2.252], [9.425, 11.248, 4.499], [5.338, 8.236, 8.882], [9.612, 5.153, 9.992], [10.639, 8.543, 8.38], [3.004, 5.004, 6.361], [6.155, 5.348, 8.905], [7.751, 1.631, 2.66], [9.967, 3.014, 8.406], [3.552, 8.367, 1.718], [1.786, 3.36, 5.025], [4.747, 4.834, 4.371], [10.549, 4.076, 5.644], [7.311, 5.925, 10.979], [7.394, 10.107, 7.554], [7.859, 9.044, 5.167], [3.96, 6.239, 11.195], [0.344, 5.48, 3.862], [5.865, 8.049, 0.113], [1.741, 6.805, 0.83], [1.102, 8.097, 2.957], [2.928, 6.442, 3.742], [5.083, 6.585, 2.486], [11.238, 9.016, 5.321], [1.487, 2.239, 2.118], [6.001, 3.155, 5.44], [9.588, 11.186, 9.418], [8.633, 10.399, 1.898], [2.096, 10.605, 1.859], [4.006, 2.015, 6.483], [5.838, 0.909, 8.169], [3.743, 2.333, 3.641], [8.263, 5.011, 2.629], [9.061, 8.779, 10.673], [0.396, 3.132, 10.73], [9.43, 6.403, 4.626], [10.557, 4.508, 1.63], [3.731, 1.195, 1.482], [3.505, 10.952, 4.291], [9.779, 8.334, 3.217], [5.382, 8.6, 4.025], [5.319, 2.535, 0.389], [3.364, 8.29, 5.547]], "Ti": [[4.484, 9.738, 5.187], [8.164, 10.74, 5.91], [4.547, 6.812, 4.527], [7.162, 2.446, 1.115], [4.079, 7.758, 7.387], [11.172, 4.167, 9.337], [9.21, 0.595, 2.69], [1.134, 4.85, 6.075], [4.261, 3.031, 1.943], [3.24, 6.293, 1.96], [9.297, 8.824, 1.145]]}}, "run_times": ["melt and quench on the learned potential PET-MAD-S 1.6 (with VASP's single points, to correct its pressure), 5 runs (96 to 103 atoms): 5,412 to 9,290 s each on 4 vCPUs (AMD EPYC, Intel Xeon).", "r²SCAN+rVV10 relaxation in VASP, 6 runs (96 to 103 atoms): 617 to 2,819 s each on 16 vCPUs (AMD EPYC, Intel Xeon).", "r²SCAN response to a field in VASP, 4 runs (96 to 103 atoms): 2,009 to 3,780 s each on 16 vCPUs (AMD EPYC, Intel Xeon).", "r²SCAN response to a field in VASP (again, by damped steps, as the Born charges had missed their sum rule), 3 runs (103 atoms): 5,253 to 7,002 s each on 16 vCPUs (AMD EPYC).", "r²SCAN+rVV10 force constants in VASP, 4 runs (96 to 103 atoms): 694 to 1,014 s each on 16 vCPUs (AMD EPYC, Intel Xeon).", "r²SCAN+rVV10 elastic constants in VASP, 6 runs (96 to 103 atoms): 1,291 to 3,212 s each on 16 vCPUs (AMD EPYC, Intel Xeon).", "HSE06 levels in VASP, 4 runs (96 to 103 atoms): 288 to 528 s each on 16 vCPUs (AMD EPYC, Intel Xeon).", "r²SCAN optical spectrum in VASP, 4 runs (96 to 103 atoms): 899 to 1,816 s each on 16 vCPUs (AMD EPYC, Intel Xeon).", "melt and quench on the learned potential PET-MAD-S 1.6 (103 atoms): 5,103 s on 4 vCPUs (Intel Xeon)."]}